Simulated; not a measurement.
{"formula": "Cu3Au2Zn3", "space_group": "Pmmm", "property": "orbital make-up of the electronic states", "method": {"name": "r²SCAN, with Löwdin's projections of the states", "program": "our DFT code", "known_error": "In our tests on 61 crystals, our DFT code and VASP agreed within 0.05 eV on a centre and 1 point on a share nine times in ten, but another choice of orbitals often changes a share by 10 to 60% of itself, and typically moves a centre by 0.1 eV, or by 0.3 for an early metal's d and 0.7 for a metal's p."}, "notes": ["Our DFT code projects the states on free atoms' orbitals, made orthogonal by Löwdin's method, and our own script averages over energy, so counts and shares are approximate.", "A shell's centre is the mean energy of the middle 80% of its filled states, over all its element's atoms, and its marks are the means around their 10% and 90% points. Its count includes its share of the bonds, so a formally empty shell has one too.", "In our tests against measurement (in arXiv:1505.05245 and arXiv:2007.11150), r²SCAN put the d states of Zn and Cd 1.6 to 3.2 eV too high.", "Energies are from the Fermi level, and states are counted down to −12 eV, or −17 for Zn 3d. A shell may have gaps between its marks, so its centre is a mean and needn't be a level. Weight in a distant band can pull a mark far out, and the centre too.", "Densities of states are of both spins, and are converged to about 5%, except beside narrow peaks and in dips. Those at the Fermi level are averaged over about 0.1 eV, so beside a steep edge they take in its tail.", "These states are calculated without spin–orbit coupling, which would split Au 5d."], "caution": "Some of these results are doubtful; see the notes after them.", "structure": {"cell": {"a": 3.855, "b": 3.84, "c": 7.47}, "sites": [["Cu", "1a", 0, 0, 0], ["Cu", "2s", 0.5, 0, 0.2474], ["Au", "2r", 0, 0.5, 0.2484], ["Zn", "1c", 0, 0, 0.5], ["Zn", "1f", 0.5, 0.5, 0], ["Zn", "1h", 0.5, 0.5, 0.5]], "relaxed_in": "r²SCAN", "starting_structure": "a calculated one from the Alexandria database"}, "values": {"filled_shells": {"Cu 3d": {"electrons_per_atom": 9.8, "centre_eV": -3.0, "lower_mark_eV": -4.5, "upper_mark_eV": -2.2}, "Au 5d": {"electrons_per_atom": 9.8, "centre_eV": -5.42, "lower_mark_eV": -7.2, "upper_mark_eV": -3.3}, "Zn 3d": {"electrons_per_atom": 10.0, "centre_eV": -7.87, "lower_mark_eV": -8.4, "upper_mark_eV": -6.9}}, "states_at_the_fermi_level_per_eV_per_atom": 0.28, "mean_states_per_eV_per_atom_in_ranges_from_the_fermi_level": {"−1.5 to 0 eV": 0.29, "−0.3 to 0 eV": 0.29, "0 to 0.3 eV": 0.27, "0 to 1.5 eV": 0.24}, "shares_at_the_fermi_level_percent": {"Cu 3d": 12, "Au 5d": 7, "Zn 3d": 1, "the rest": 81}, "states_at_the_fermi_level_per_eV_per_atom_of_its_element": {"Cu 3d": 0.089, "Au 5d": 0.074, "Zn 3d": 0.006}}, "ground_state": {"method": "r²SCAN", "program": "our DFT code", "energy_above_hull_meV_per_atom": 15, "magnetic_order": "none"}, "notes_on_the_results": {"notes": ["Within 1.5 eV of the Fermi level the density of states, per eV and atom and averaged over about 0.1 eV, is highest (0.31) at −0.70 eV. Within 1.5 eV of the Fermi level it is lowest (0.19) at +1.20 eV.", "The rest of the states lies in shells that aren't named, such as most elements' outer s, or in no orbital, as between the atoms. At the Fermi level it is so large that the named shells are a poor description. Most metals' empty p shells aren't projected on, so their neighbours' counts and shares take in part of that weight."]}, "run_times": {"this_property": ["Our DFT code, r²SCAN single point with density of states (8 atoms, 405 k-points, 2,601-point k-mesh for the density of states): 37 s on 16 vCPUs (Intel Xeon)."]}}